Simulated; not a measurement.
{"formula": "SrPbMo2O8", "space_group": "I-4m2", "property": "band gap", "method": {"name": "HSE06, without phonons or spin–orbit coupling, but for the values that name the coupling", "program": "dft"}, "notes": ["HSE06's band edges were sought on its k-mesh, at points where the ground state's bands lie at or near their edges, and where its own levels pointed to a narrower gap. So a place that symmetry doesn't fix is usually taken from those bands, and is only rough.", "The change that spin–orbit coupling makes to the gap is from HSE06 made self-consistent with it.", "Coordinates of k are in the reciprocal axes of the conventional cell."], "structure": {"cell": {"a": 7.701, "c": 6.863}, "sites": [["Sr", "2a", 0, 0, 0], ["Pb", "2c", 0, 0.5, 0.25], ["Mo", "2b", 0, 0, 0.5], ["Mo", "2d", 0, 0.5, 0.75], ["O", "8i", 0.18, 0, 0.6599], ["O", "8i", 0.3184, 0, 0.0921]], "relaxed_in": "r²SCAN", "starting_structure": "a calculated one from the Alexandria database"}, "values": {"band_gap_eV": 4.85, "gap_type": "indirect", "valence_top_at": "zone-boundary point k = (1, 0, 0)", "conduction_bottom_at": "Γ", "least_direct_gap_eV": 4.99, "least_direct_gap_at": "near k = (0.01, 0.01, 0.64)", "band_gap_with_spin_orbit_eV": 4.7, "least_direct_gap_with_spin_orbit_eV": 4.79}, "ground_state": {"method": "r²SCAN", "program": "dft", "energy_above_hull_meV_per_atom": 41, "band_gap_eV": 3.96, "band_gap_with_spin_orbit_eV": 3.88, "magnetic_order": "none"}, "notes_on_the_results": {"on_the_method": {"known_error": "In our tests on 35 oxides of early transition metals to which it gave over 4 eV, HSE06's gap was always wider than the measured one, mostly an edge of absorption, by 1.0 eV on average."}}, "run_times": {"this_property": ["HSE06 single point with band energies, 2 runs (12 atoms, 3×3×3 k-mesh): 8 s (bands at 3 k-points) and 31 s (bands at 5 k-points) on 16 vCPUs.", "HSE06+SOC single point with band energies (12 atoms, 3×3×3 k-mesh, bands at 3 k-points): 3.7 min on 16 vCPUs (Intel Xeon).", "Together these used 70 vCPU-minutes."]}}